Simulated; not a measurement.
{"formula": "SrBPO5", "space_group": "P3_121", "property": "spin–orbit splittings at the band edges", "method": {"name": "r²SCAN with spin–orbit coupling", "program": "dft", "known_error": "In our tests on 11 semiconductors with no atom heavier than tellurium, r²SCAN's split-off energies were typically 5% under the measured ones (in Carrier and Wei, arXiv:cond-mat/0403409), while its gaps are usually too narrow, and its spin splittings have had only one test against measurement (Sakano et al., arXiv:1205.3005)."}, "notes": ["The bands, and so the gap, were made self-consistent with spin–orbit coupling, with no atom moved.", "The remaining notes are on the crystal's structure and ground state.", "The gap in r²SCAN is typically 20 to 30% too narrow, by our tests."], "structure": {"cell": {"a": 6.864, "c": 6.823}, "sites": [["Sr", "3a", 0.3936, 0, "1/3"], ["B", "3a", 0.9013, 0, "1/3"], ["P", "3b", 0.4048, 0, "5/6"], ["O", "3b", 0.9558, 0, "5/6"], ["O", "6c", 0.1382, 0.5869, 0.3118], ["O", "6c", 0.1499, 0.3373, 0.0387]], "relaxed_in": "r²SCAN", "starting_structure": "a measured one from the Crystallography Open Database"}, "values": {"r²SCAN_gap_without_the_coupling_eV": 6.28, "r²SCAN_gap_with_the_coupling_eV": 6.28, "valence_top_at": "Γ", "conduction_bottom_at": "Γ", "valence_spin_splitting_meV": 0, "valence_spin_splitting_coefficient_α_eV_Å": "under 0.05", "conduction_spin_splitting_meV": 0, "conduction_spin_splitting_coefficient_α_eV_Å": "under 0.05"}, "ground_state": {"method": "r²SCAN", "program": "dft", "energy_above_hull_meV_per_atom": 0, "magnetic_order": "none"}, "notes_on_the_results": {"notes": ["Without the coupling, neither edge is a threefold level that lies clear of the other bands, so no split-off energy is given.", "Spins at the valence edge: the band's two branches lie within 1 meV of each other. Near Γ they have no splitting that is linear in k, or one with a coefficient under 0.05 eV Å.", "Spins at the conduction edge: the band's two branches lie within 1 meV of each other. Near Γ they have no splitting that is linear in k, or one with a coefficient under 0.05 eV Å."]}, "run_times": {"this_property": ["r²SCAN+SOC single point with band energies (24 atoms, 48 k-points, with a search for the band edges): 3.5 min on 16 vCPUs (Intel Xeon)."]}}